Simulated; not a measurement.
{"title": "Diffusion of Cu through Ti₂AlN, by Al vacancies", "series": ["Cu in conducting nitrides, on a metal's site", "Guests in Ti₂AlN, on the Al site"], "method": "Plane-wave PAW DFT in our DFT code, in a neutral periodic cell of the ideal crystal, of fixed size, at 0 K, with no zero-point energy or spin–orbit coupling. The learned potential PET-OMat-S 1.0 proposed starting structures, and gives none of the values. r²SCAN relaxed them with quicker settings: a 2×2×2 k-mesh, a smearing of 0.2 eV, coarser grids, larger cores for a host's late metals, and plane waves that fade out around 390 eV. r²SCAN's energies are single points at those structures, on a 6×6×5 mesh (interpolated from a coarser one) with that cutoff at 510 eV and a search for lower electronic and magnetic states, and are extrapolated from a smearing of 0.1 eV to none. PBEsol, RPBE and optB86b-vdW gave single points on the coarse mesh, with spin only where r²SCAN has moments and with those structures stretched to each one's own lattice, and take r²SCAN's correction for the mesh. ", "search": "The potential found 10 forms and tried 38 paths between them. r²SCAN then made 10 relaxations, screened the saddles that could matter by single points, and made 5 climbing-image elastic bands, from bent starts. No saddle's vibrations were calculated. The search allows one vacancy, within 5.9 Å of the guest, and at most one host atom on a wrong site, so it leaves out clusters of vacancies. This is diffusion through the perfect lattice, while in a real film grain boundaries are often much faster.", "definitions": "The migration barrier is the highest saddle of the lowest path found on which the guest can travel without end, over the defect's lowest form. The pair has to travel as a whole, so the vacancy must also get round the guest, or leave it and come back. A binding energy is positive where the two attract. The activation energies are the highest saddle over the lone guest on its site, with and without the cost of making the vacancy, and hold at low temperature while few guests are paired. But where a vacancy costs less than the binding energy, most guests on these sites are paired in equilibrium, so the one with equilibrium vacancies counts from the pair, and equals the migration barrier. Clusters aren't allowed for. A guest that prefers another sort of site has to pay that difference too. A removed host atom joins its own pure element (hexagonal close-packed Ti; face-centred cubic Al; N₂ gas), so energies for different sites aren't for one equilibrium. A relaxation volume is by how much the defect would swell the crystal at a fixed shape (which the bulk modulus also assumes), and directions are on the conventional cell's three axes.", "known_errors": "Against measurements, the main method's activation energies with equilibrium vacancies, taken at a pure element's chemical potential or midway between the two and not at these records' narrower limits, were 51% off on average (2.25 eV, and at worst 101% too high, for Mo in MoSi₂) for 10 cases in TiC, ZrC, NbC, NiAl, MoSi₂, TiSi₂, CoSi₂ and TiN, and 9 were too high. That misses our mark for the values. The other functionals erred alike. The cell's size and the search's limits explain a part. The rest, which wasn't tested, is probably that real samples are off stoichiometry, and diffuse by clusters of defects or along boundaries. So diffusion in a real film may be many decades faster. The barrier wasn't checked apart from the other terms. In tests, a final mesh 1.6 times as dense moved 9 barriers by 0.01 eV on average (0.4% of their size, and 0.03 eV at most), and 21 vacancies' formation energies by 0.03 eV on average (1.4% of their size, and 0.13 eV at most). Cells of twice the size moved 14 barriers by 0.09 eV on average (3.0% of their size, and 0.39 eV at most), and 12 vacancies' formation energies by 0.07 eV on average (2.3% of their size, and 0.29 eV at most). VASP in our DFT code's place moved 7 barriers by 0.01 eV on average (0.3% of their size, and 0.02 eV at most), and 4 vacancies' formation energies by 0.01 eV on average (0.3% of their size, and 0.02 eV at most). The search can miss a lower path or form. Of 53 routes that a test searched again, twice as hard and with other potentials, 4 ended with a saddle or a resting form over 0.1 eV lower, and 2 with one that much higher, by up to 23% of the barrier. Binding energies are less sure in proportion. The denser mesh moved 7 of them by 0.03 eV on average (9% of their size, and 0.06 eV at most), and the larger cells moved 10 by 0.04 eV (10%, and 0.14 eV at most).", "host": {"name": "Ti₂AlN", "structure": "layered MAX phase", "space_group": "P6_3/mmc (194)", "r²SCAN lattice constants, Å": [2.977, 2.977, 13.621], "r²SCAN bulk modulus, GPa": 167, "supercell": "128 sites, at least 11.91 Å from their images", "formation energy, eV per atom": {"r²SCAN": -1.3, "PBEsol": -1.29, "RPBE": -1.07, "optB86b-vdW": -1.28}, "r²SCAN mean Bader charges, e": {"Ti": 1.36, "Al": -0.84, "N": -1.88}}, "values": {"migration barrier, eV": {"r²SCAN": 0.8, "PBEsol": 0.79, "RPBE": 0.73, "optB86b-vdW": 0.75}, "vacancy's formation energy, eV": {"against pure Al": {"r²SCAN": 3.27, "PBEsol": 3.17, "RPBE": 2.94, "optB86b-vdW": 3.13}}, "activation energy with equilibrium vacancies, eV": {"against pure Al": {"r²SCAN": 4.1, "PBEsol": 4.03, "RPBE": 3.73, "optB86b-vdW": 3.94}}, "binding energy of the lowest pair, eV": {"r²SCAN": -0.03, "PBEsol": -0.07, "RPBE": -0.06, "optB86b-vdW": -0.06}, "activation energy at a fixed concentration of vacancies, eV": {"r²SCAN": 0.83, "PBEsol": 0.86, "RPBE": 0.78, "optB86b-vdW": 0.81}, "r²SCAN binding energy of a pair 5.16 Å apart, eV": -0.03, "the path's highest hop that moves the guest": {"in which": "the guest moves 3.22 Å", "its top over the lowest pair, eV": {"r²SCAN": 0.72, "PBEsol": 0.69, "RPBE": 0.63, "optB86b-vdW": 0.65}}, "directions": "That barrier is for travel within the (0 0 1) plane or any equivalent. No way in all three dimensions was established. A vacancy that goes further than 5.9 Å from the guest wasn't tried, and might open more directions at that barrier.", "agreement": "r²SCAN, PBEsol, RPBE and optB86b-vdW put the migration barrier from 0.73 to 0.80 eV, a spread of 9% of r²SCAN's value."}, "rates": {"about": "Each is log₁₀ of a rate in s⁻¹, as ν exp(−E/kT) with that functional's energy. ν is 4 THz, the frequency in a sine-shaped well of the limiting hop's r²SCAN height, length and mass. That leaves out the entropy and the number of equivalent hops, which can add two or more decades, and an error of 0.1 eV is 0.75 decades at 400 °C.", "one pair's passages over the highest saddle": {"100 °C": {"r²SCAN": 1.9, "PBEsol": 1.9, "RPBE": 2.8, "optB86b-vdW": 2.5}, "400 °C": {"r²SCAN": 6.6, "PBEsol": 6.7, "RPBE": 7.2, "optB86b-vdW": 7.0}, "800 °C": {"r²SCAN": 8.9, "PBEsol": 8.9, "RPBE": 9.2, "optB86b-vdW": 9.1}}}, "the lowest form, in r²SCAN": {"form": "The guest is on a site of Al, 0.03 Å from its centre. Empty site: Al (5.2 Å from the guest).", "guest's nearest atoms' distances, Å": {"Ti": [2.82, 2.82, 2.83, 2.83, 2.84, 2.84], "Al": [2.88, 2.88, 2.92, 2.92, 2.94, 2.94]}, "guest's Bader charge, e": -1.2, "guest's Bader volume, Å³": 20.0, "guest's moment, μB": 0.0, "relaxation volume, Å³": -1.0, "atoms around the guest (x y z from it, Å)": "Ti 1.46 -0.84 2.26; Ti 1.46 -0.84 -2.26; Ti -1.50 -0.85 2.25; Ti -1.50 -0.85 -2.25; Ti -0.01 1.73 2.25; Ti -0.01 1.73 -2.25; Al 2.88 0.02 0.00; Al 1.43 -2.51 0.00; Al -1.48 -2.51 0.00; Al 1.44 2.54 0.00; Al -1.50 2.53 0.00; Al -2.94 0.04 0.00"}, "the highest saddle, in r²SCAN": {"on a hop in which": "an atom of Al moves 2.96 Å", "that atom's nearest atoms' distances, Å": {"Al": [2.55, 2.78], "Ti": [2.62, 2.63, 2.97, 2.98, 3.04, 3.04]}, "guest's nearest atoms' distances, Å": {"Ti": [2.79, 2.79, 2.8, 2.8, 2.87, 2.88], "Al": [2.81, 2.82, 2.86, 2.93, 3.04]}, "guest's moment, μB": 0.0, "relaxation volume, Å³": 0.9, "atoms around the guest (x y z from it, Å)": "Ti 1.37 -0.91 2.25; Ti 1.37 -0.91 -2.25; Ti -0.11 1.66 2.25; Ti -0.11 1.66 -2.25; Al 2.81 -0.03 0.00; Al 1.35 2.48 0.00; Al -1.59 2.38 0.00; Ti -1.61 -0.91 -2.20; Ti -1.61 -0.91 2.20; Al 1.40 -2.58 0.00; Al -1.36 -2.72 0.00"}, "path": {"about": "Energies here are r²SCAN's with the quicker settings, over form A, which is the lowest with the final ones. These hops can be repeated without end, and each round advances the guest by 2.58 Å along [1 2 0] on average.", "forms": {"A": {"energy, eV": 0.0, "form": "The guest is on a site of Al, 0.03 Å from its centre. Empty site: Al (5.2 Å from the guest)."}, "B": {"energy, eV": 0.02, "form": "The guest is on a site of Al, 0.12 Å from its centre. Empty site: Al (3.1 Å from the guest)."}, "C": {"energy, eV": 0.0, "form": "The guest is on a site of Al, 0.01 Å from its centre. Empty site: Al (5.2 Å from the guest)."}}, "hops": [{"from": "A", "to": "B", "in which": "an atom of Al moves 2.94 Å", "top, eV": 0.72}, {"from": "B", "to": "C", "in which": "an atom of Al moves 2.96 Å", "top, eV": 0.78}, {"from": "C", "to": "B", "in which": "an atom of Al moves 2.96 Å", "top, eV": 0.78}, {"from": "B", "to": "B", "in which": "the guest moves 3.22 Å", "top, eV": 0.7}, {"from": "B", "to": "A", "in which": "an atom of Al moves 2.94 Å", "top, eV": 0.72}]}, "run_times": ["r²SCAN relaxation of the perfect supercell, in our DFT code (128 atoms): 70 s on 16 vCPUs (AMD EPYC).", "r²SCAN single points at the full cutoff, on the fine mesh with a search for lower electronic states, and on the coarse mesh, in our DFT code, 9 runs (127 to 128 atoms): 363 to 1,413 s each on 32 vCPUs (AMD EPYC).", "single points in PBEsol, RPBE, optB86b-vdW, in our DFT code, 4 runs (127 to 128 atoms): 147 to 3,287 s each on 8 vCPUs (AMD EPYC).", "relaxations of a reference crystal or molecule in each functional, in our DFT code, 10 runs (1 to 8 atoms): 4 to 39 s each on 8 vCPUs (AMD EPYC).", "a search for forms and paths with the learned potential PET-OMat-S 1.0, which only proposes structures (127 atoms): 801 s on 8 vCPUs (AMD EPYC).", "a stretch of the search for the lowest path, which is many r²SCAN relaxations and elastic bands, in our DFT code (127 atoms): 1,630 s on 16 vCPUs (AMD EPYC).", "single points in HSE06, in our DFT code (127 atoms): 428 s on one H200.", "a search for single sites' forms with the learned potential PET-OMat-S 1.0, which only proposes structures, 2 runs (127 to 128 atoms): 93 to 326 s each on 4 vCPUs (AMD EPYC).", "r²SCAN relaxations of one site, in our DFT code, 2 runs (127 to 128 atoms): 51 to 142 s each on 8 vCPUs (AMD EPYC)."]}